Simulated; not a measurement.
{"material": "amorphous SiO₂/largely crystalline HfO₂ with an oxide layer of 50% B and 50% Ra", "family": "dipole layers between amorphous silica and largely crystalline hafnia", "design": {"dopant": "Ra", "codopant": "B", "share": 50}, "added_cations_1e14_per_cm2": {"B": 3.63, "Ra": 3.63}, "method": "Learned potentials made this structure. NEP89 quenched the two films, and PET-MAD relaxed them, and then, with every mass set to 25 u, melted the middle of the stack at 5000 K, held it at 3200 K for 4.5 ps, cooled it to 1400 K in 9 ps and then to 100 K, and relaxed it. r²SCAN in our DFT code at 500 eV (PAW, Γ point, dipole correction) then relaxed it for up to 12 steps, towards 0.12 eV/Å. Atoms tagged 0 stayed where the potentials put them, and those tagged 2 moved as one body. The undoped stacks' and crystalline oxides' values were calculated beforehand in our DFT code, with the same PAW files. A threshold shift is the vacuum step of a blank, which is the same stack with a layer of HfO₂, less this stack's.", "check_against_measurements": {"summary": "This method missed its check against measured shifts twice. At first, against the stack with no layer, only three of La, Al, Y, Mg and Sc had the right sign, where four were asked. The blank was brought in after that, and Ti, Ta, Sr and three lanthanides were tried, the last with Y standing in for them in the melt. Differences between layers were then 0.32 V off (root mean square), where 0.25 was allowed and predicting no change gives 0.44. Against the blank, ten of the 11 shifts were too negative, and two of the three measured as positive weren't reproduced. The most negative shift was about twice the largest reported for it, and for the four new elements with negative measured shifts, differences were no better than predicting none. So the check supports a large change's direction, and not its size. Most measured doses are unknown, and two values are inferred from abstracts. The other elements, and the gap, thickness and energy, are unchecked.", "properties": {"threshold shift": {"bar": "missed, with differences between layers 0.32 V off, where 0.25 was allowed and predicting no change gives 0.44, and two of three measured positive shifts not reproduced", "least_change_taken_as_resolved": "0.75 V"}}}, "limits": "There is no silicon channel, gate metal or fixed charge, and the layer was put at the interface by hand. The potentials have no explicit long-range electrostatics. PET-MAD's energies favour large dipoles more than r²SCAN's do, so it probably exaggerates differences between layers. The slab's free faces can set its gap. The melt's height is fixed by an assumed volume for each oxide, which the added thickness mostly repeats.", "zero_of_the_shifts": "The blank only adds HfO₂ to HfO₂, which should shift nothing, yet its vacuum step lies 0.26 ± 0.05 V from that of the stack with no layer, for an unknown cause. So the zero of these shifts is unsure by about that much, and those from the blank were mostly more negative than the measured ones.", "cells": 128, "threshold_shift_V": {"mean": -0.933, "standard_error": 0.08}, "added_thickness_angstrom": {"mean": 2.91, "standard_error": 0.028}, "slab_gap_r2SCAN_plus_HSE06_opening_eV": {"mean": 4.749, "standard_error": 0.057}, "energy_per_cation_from_crystalline_oxide_eV": {"mean": -1.029, "standard_error": 0.036}, "single_cells_shifts_V": [1.13, -1.1, -1.98, -0.83, 0.45, 0.32, -1.05, -0.61, -0.44, -0.77, -1.72, -0.18, -4.04, -1.19, 0.15, -1.36, -1.06, -1.36, 0.68, -0.82, -1.56, -0.71, -0.47, 0.57, -0.23, -0.69, -2.7, -1.36, -1.4, 0.86, -0.83, -2.41, -1.16, -2.07, -0.73, -3.32, -1.51, -1.5, -1.55, -0.0, -0.66, 0.78, -2.38, 0.07, -1.34, -2.25, -1.19, -0.37, -1.16, -0.8, -1.13, -0.45, -1.77, -0.74, -0.09, -0.11, -0.58, -1.65, -0.63, -0.76, -0.96, -1.46, -0.52, 0.71, -0.6, -1.32, -0.87, -1.86, -1.71, -1.09, -1.97, -0.91, 0.77, -1.42, -0.75, -0.95, 0.77, -2.41, -2.03, -0.35, -1.24, -2.09, -0.3, -0.4, -1.37, -2.8, -1.55, 0.02, -2.44, -0.9, 0.5, -1.02, 0.32, -1.04, -1.22, 0.6, -0.47, -0.56, -1.27, -1.86, -1.15, -2.06, -0.83, -1.29, 0.53, -1.39, -1.89, -0.87, -1.44, -1.47, -1.24, -1.57, -0.41, -1.44, -0.93, 0.14, -0.04, -0.51, -1.62, -1.03, 0.25, -1.02, -0.13, -2.43, -0.92, -0.88, 0.2, -0.3], "report": "Means over 128 cells, each ± its standard error. Learned potentials melted, quenched and relaxed them, and r²SCAN relaxed their middles further.\nThreshold shift from the blank: −0.93 ± 0.08 V. Single cells scatter by 0.91 V, with quartiles of −1.45, −0.94 and −0.41 V.\nThat is a dipole of −0.34 ± 0.03 D for each added cation, counted positive where the hafnia's side is positive.\nFrom the stack with no layer, the shift would be −0.67 ± 0.08 V. The check against measurements didn't settle which zero is better.\nFormal ionic charges on the same atoms, with no electronic screening, would give −1.49 ± 0.30 V from the blank.\nIn 4 of the cells, HSE06 at fixed atoms moves the shift by −0.02 ± 0.02 V. That isn't included.\nNo measured shift was compared for B.\nNo measured shift was compared for Ra.\nB: effective coordination number 2.9, with B–O bonds of 1.37 Å. Of its oxygens, 30% also bind Si and 52% Hf. Its depths have a standard deviation of 1.9 Å.\nRa: effective coordination number 6.1, with Ra–O bonds of 2.81 Å. Of its oxygens, 24% also bind Si and 72% Hf. Its depths have a standard deviation of 1.4 Å.\nAgainst the stack with no layer, Si–O–Si bridges change by +1.0 ± 0.2 a cell, and oxygens on just one Si by −1.9 ± 0.3. Against the blank, whose HfO₂ itself opens about two bridges, they change by +3.1 ± 0.2 and −6.0 ± 0.3.\nThickness added to the stack with no layer: +2.91 ± 0.03 Å. The melt was held 2.77 Å taller, by an assumed 38.1 Å³ for each added cation with its oxygen, so this thickness mostly repeats an input.\nGap of the whole slab: 4.75 ± 0.06 eV, against 5.09 in the blank. It is r²SCAN's mean of 3.72 eV, plus the 1.03 eV that HSE06 adds in 4 of the cells.\nIn r²SCAN the highest filled state lies 93% on O, with 20% in the two unmelted outer layers. In r²SCAN the lowest empty state lies 55% on O, 29% on Hf, 10% on Si, with 51% in the two unmelted outer layers. A state's shares are as our DFT code divides it among the atoms, and another division would give other shares.\nEnergy to take in a cation from B₂O₃ (space group 152, relaxed in r²SCAN in VASP) and RaO (space group 225, relaxed in r²SCAN in VASP): −1.03 ± 0.04 eV. It includes what the fast quench leaves in the glass.\nr²SCAN's root mean square force on the melted atoms was 0.38 eV/Å before it relaxed them. The largest force left in a cell has a median of 0.11 eV/Å, and is at most 3.37.", "run_times": ["melt and quench of 2 cells with the learned potential PET-MAD, 64 runs (162 atoms): 3,363 to 5,382 s each on 4 vCPUs (AMD EPYC).", "r²SCAN relaxation in our DFT code, 128 runs (162 atoms): 277 to 1,927 s each on 16 vCPUs (AMD EPYC, Intel Xeon).", "HSE06 single point in our DFT code, 4 runs (162 atoms): 402 to 919 s each on 16 vCPUs (AMD EPYC, Intel Xeon)."]}